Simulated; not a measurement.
{"formula": "C4H10Cl2FeN2", "space_group": "C2/c", "property": "infrared spectrum", "method": {"name": "r²SCAN+rVV10, from the harmonic vibrations at Γ and the Born charges, with those charges from Berry phases, and with the electronic permittivity in HSE06", "program": "dft", "known_error": "In our tests of r²SCAN on 200 measured infrared and Raman lines of 41 crystals, half of the frequencies were within 1.6% and nine in ten within 7%, soft ones worst, but no intensity was compared with a measurement; none of those tests was on a magnet."}, "notes": ["In our tests HSE06's electronic permittivity was 5% below the measured one in MnO, and 7 to 25% below PBEsol+U's in four oxides.", "By symmetry, the optical modes are 28Ag + 29Bg, seen in Raman spectra alone; and 27Au + 27Bu, seen in infrared spectra alone.", "Only a few kinds of bond are examined in naming a mode's motion, so it may also stretch others.", "The magnetic order has less symmetry than the atoms, and the modes are averaged over its domains, so any splitting that it causes is left out.", "The lines are at their harmonic, transverse frequencies. Stability away from Γ wasn't calculated. Intensities are areas, averaged over directions and for a mole of the formula as it's written. A relative one has the largest as 100, and is null where symmetry forbids the line. Brackets give the direction of the field that is absorbed. Only the main shares of the kinetic energy are given.", "Harmonic stretches of bonds to H lie several per cent above the real ones.", "The remaining notes are on the crystal's structure and ground state.", "Without a U, the gap in r²SCAN+rVV10 of a compound with moments on an open d shell can be several times too narrow.", "r²SCAN+rVV10 can choose the wrong magnetic order, or give one to a crystal that really has none."], "caution": "The crystal's structure or ground state is in some doubt; see the notes after the results.", "values": {"infrared_active_lines": 54, "strongest_line_cm-1": 3339, "its_intensity_km_per_mol": 488, "total_intensity_km_per_mol": 2124, "highest_polar_longitudinal_frequency_cm-1": 3346, "lines": [{"frequency_cm-1": 72, "symmetry": "Bg", "relative_intensity": null, "raman_active": true, "kinetic_energy": "C 55%, H 24%, Cl 17%", "motion": "turns C₄H₁₀N₂ groups"}, {"frequency_cm-1": 84, "symmetry": "Bu (⊥ b)", "relative_intensity": 0, "raman_active": false, "kinetic_energy": "C 41%, Cl 27%, N 21%", "motion": "shifts C₄H₁₀N₂ groups"}, {"frequency_cm-1": 100, "symmetry": "Ag", "relative_intensity": null, "raman_active": true, "kinetic_energy": "C 61%, H 28%", "motion": "turns C₄H₁₀N₂ groups"}, {"frequency_cm-1": 115, "symmetry": "Bg", "relative_intensity": null, "raman_active": true, "kinetic_energy": "Cl 40%, Fe 31%, C 15%"}, {"frequency_cm-1": 116, "symmetry": "Au (∥ b)", "relative_intensity": 0, "raman_active": false, "kinetic_energy": "C 38%, Cl 35%, N 17%", "motion": "shifts C₄H₁₀N₂ groups"}, {"frequency_cm-1": 118, "symmetry": "Bg", "relative_intensity": null, "raman_active": true, "kinetic_energy": "Cl 36%, Fe 29%, N 15%"}, {"frequency_cm-1": 125, "symmetry": "Bu (⊥ b)", "relative_intensity": 11, "raman_active": false, "kinetic_energy": "Cl 50%, C 19%, Fe 18%"}, {"frequency_cm-1": 133, "symmetry": "Bg", "relative_intensity": null, "raman_active": true, "kinetic_energy": "Fe 39%, Cl 38%"}, {"frequency_cm-1": 139, "symmetry": "Au (∥ b)", "relative_intensity": 0, "raman_active": false, "kinetic_energy": "C 43%, Fe 22%, N 22%", "motion": "shifts C₄H₁₀N₂ groups"}, {"frequency_cm-1": 141, "symmetry": "Ag", "relative_intensity": null, "raman_active": true, "kinetic_energy": "Fe 71%, Cl 19%"}, {"frequency_cm-1": 146, "symmetry": "Bu (⊥ b)", "relative_intensity": 14, "raman_active": false, "kinetic_energy": "Cl 49%, C 26%"}, {"frequency_cm-1": 151, "symmetry": "Ag", "relative_intensity": null, "raman_active": true, "kinetic_energy": "Cl 84%"}, {"frequency_cm-1": 157, "symmetry": "Ag", "relative_intensity": null, "raman_active": true, "kinetic_energy": "Cl 66%"}, {"frequency_cm-1": 162, "symmetry": "Au (∥ b)", "relative_intensity": 0, "raman_active": false, "kinetic_energy": "Cl 73%, C 18%"}, {"frequency_cm-1": 165, "symmetry": "Bu (⊥ b)", "relative_intensity": 0, "raman_active": false, "kinetic_energy": "Cl 52%, C 21%, Fe 18%"}, {"frequency_cm-1": 167, "symmetry": "Bg", "relative_intensity": null, "raman_active": true, "kinetic_energy": "Cl 88%"}, {"frequency_cm-1": 187, "symmetry": "Au (∥ b)", "relative_intensity": 15, "raman_active": false, "kinetic_energy": "Cl 66%"}, {"frequency_cm-1": 197, "symmetry": "Ag", "relative_intensity": null, "raman_active": true, "kinetic_energy": "Cl 56%"}, {"frequency_cm-1": 206, "symmetry": "Au (∥ b)", "relative_intensity": 13, "raman_active": false, "kinetic_energy": "Cl 60%, Fe 31%"}, {"frequency_cm-1": 206, "symmetry": "Bg", "relative_intensity": null, "raman_active": true, "kinetic_energy": "Fe 40%, C 26%, N 17%"}, {"frequency_cm-1": 207, "symmetry": "Ag", "relative_intensity": null, "raman_active": true, "kinetic_energy": "C 39%, N 30%, H 17%", "motion": "turns C₄H₁₀N₂ groups"}, {"frequency_cm-1": 209, "symmetry": "Bu (⊥ b)", "relative_intensity": 30, "raman_active": false, "kinetic_energy": "Cl 48%, Fe 44%"}, {"frequency_cm-1": 214, "symmetry": "Bg", "relative_intensity": null, "raman_active": true, "kinetic_energy": "Cl 69%, Fe 28%"}, {"frequency_cm-1": 220, "symmetry": "Ag", "relative_intensity": null, "raman_active": true, "kinetic_energy": "Cl 53%, N 18%, C 16%"}, {"frequency_cm-1": 242, "symmetry": "Bg", "relative_intensity": null, "raman_active": true, "kinetic_energy": "C 31%, N 27%, H 20%", "motion": "turns C₄H₁₀N₂ groups"}, {"frequency_cm-1": 247, "symmetry": "Au (∥ b)", "relative_intensity": 0, "raman_active": false, "kinetic_energy": "C 40%, Cl 28%, N 17%", "motion": "shifts C₄H₁₀N₂ groups"}, {"frequency_cm-1": 248, "symmetry": "Bu (⊥ b)", "relative_intensity": 11, "raman_active": false, "kinetic_energy": "Fe 49%, C 27%"}, {"frequency_cm-1": 286, "symmetry": "Bu (⊥ b)", "relative_intensity": 0, "raman_active": false, "kinetic_energy": "H 53%, C 40%", "motion": "bends C₄H₁₀N₂ groups"}, {"frequency_cm-1": 287, "symmetry": "Au (∥ b)", "relative_intensity": 0, "raman_active": false, "kinetic_energy": "H 54%, C 42%", "motion": "bends C₄H₁₀N₂ groups"}, {"frequency_cm-1": 386, "symmetry": "Bu (⊥ b)", "relative_intensity": 2, "raman_active": false, "kinetic_energy": "N 42%, H 39%", "motion": "bends C₄H₁₀N₂ groups"}, {"frequency_cm-1": 387, "symmetry": "Au (∥ b)", "relative_intensity": 0, "raman_active": false, "kinetic_energy": "N 46%, H 39%", "motion": "bends C₄H₁₀N₂ groups"}, {"frequency_cm-1": 454, "symmetry": "Bg", "relative_intensity": null, "raman_active": true, "kinetic_energy": "H 43%, C 34%, N 22%", "motion": "bends C₄H₁₀N₂ groups"}, {"frequency_cm-1": 463, "symmetry": "Ag", "relative_intensity": null, "raman_active": true, "kinetic_energy": "H 43%, C 35%, N 22%", "motion": "bends C₄H₁₀N₂ groups"}, {"frequency_cm-1": 488, "symmetry": "Bg", "relative_intensity": null, "raman_active": true, "kinetic_energy": "C 60%, H 33%", "motion": "bends C₄H₁₀N₂ groups"}, {"frequency_cm-1": 508, "symmetry": "Ag", "relative_intensity": null, "raman_active": true, "kinetic_energy": "C 63%, H 30%", "motion": "bends C₄H₁₀N₂ groups"}, {"frequency_cm-1": 548, "symmetry": "Ag", "relative_intensity": null, "raman_active": true, "kinetic_energy": "N 62%, H 21%, C 16%", "motion": "bends C₄H₁₀N₂ groups"}, {"frequency_cm-1": 551, "symmetry": "Bg", "relative_intensity": null, "raman_active": true, "kinetic_energy": "N 61%, H 20%", "motion": "bends C₄H₁₀N₂ groups"}, {"frequency_cm-1": 652, "symmetry": "Bu (⊥ b)", "relative_intensity": 3, "raman_active": false, "kinetic_energy": "H 59%, N 26%", "motion": "bends C₄H₁₀N₂ groups"}, {"frequency_cm-1": 670, "symmetry": "Au (∥ b)", "relative_intensity": 0, "raman_active": false, "kinetic_energy": "H 58%, N 25%, C 17%", "motion": "bends C₄H₁₀N₂ groups"}, {"frequency_cm-1": 834, "symmetry": "Bg", "relative_intensity": null, "raman_active": true, "kinetic_energy": "C 45%, H 35%, N 20%"}, {"frequency_cm-1": 836, "symmetry": "Bg", "relative_intensity": null, "raman_active": true, "kinetic_energy": "H 44%, C 39%, N 16%", "motion": "bends C₄H₁₀N₂ groups"}, {"frequency_cm-1": 839, "symmetry": "Ag", "relative_intensity": null, "raman_active": true, "kinetic_energy": "C 52%, N 27%, H 20%"}, {"frequency_cm-1": 843, "symmetry": "Ag", "relative_intensity": null, "raman_active": true, "kinetic_energy": "H 61%, C 30%", "motion": "bends C₄H₁₀N₂ groups"}, {"frequency_cm-1": 887, "symmetry": "Bu (⊥ b)", "relative_intensity": 21, "raman_active": false, "kinetic_energy": "C 39%, N 37%, H 24%", "motion": "stretches C–N symmetrically"}, {"frequency_cm-1": 890, "symmetry": "Au (∥ b)", "relative_intensity": 31, "raman_active": false, "kinetic_energy": "N 39%, C 38%, H 23%", "motion": "stretches C–N symmetrically"}, {"frequency_cm-1": 902, "symmetry": "Bu (⊥ b)", "relative_intensity": 0, "raman_active": false, "kinetic_energy": "C 45%, H 37%, N 18%"}, {"frequency_cm-1": 907, "symmetry": "Au (∥ b)", "relative_intensity": 2, "raman_active": false, "kinetic_energy": "C 44%, H 37%, N 19%"}, {"frequency_cm-1": 1006, "symmetry": "Bu (⊥ b)", "relative_intensity": 3, "raman_active": false, "kinetic_energy": "H 62%, C 35%", "motion": "bends C₄H₁₀N₂ groups"}, {"frequency_cm-1": 1012, "symmetry": "Au (∥ b)", "relative_intensity": 5, "raman_active": false, "kinetic_energy": "H 63%, C 34%", "motion": "bends C₄H₁₀N₂ groups"}, {"frequency_cm-1": 1020, "symmetry": "Bg", "relative_intensity": null, "raman_active": true, "kinetic_energy": "C 53%, H 39%"}, {"frequency_cm-1": 1029, "symmetry": "Ag", "relative_intensity": null, "raman_active": true, "kinetic_energy": "H 44%, C 43%"}, {"frequency_cm-1": 1035, "symmetry": "Ag", "relative_intensity": null, "raman_active": true, "kinetic_energy": "H 64%, C 33%", "motion": "bends C₄H₁₀N₂ groups"}, {"frequency_cm-1": 1035, "symmetry": "Au (∥ b)", "relative_intensity": 9, "raman_active": false, "kinetic_energy": "H 56%, C 38%", "motion": "bends C₄H₁₀N₂ groups"}, {"frequency_cm-1": 1037, "symmetry": "Bu (⊥ b)", "relative_intensity": 6, "raman_active": false, "kinetic_energy": "H 54%, C 39%", "motion": "bends C₄H₁₀N₂ groups"}, {"frequency_cm-1": 1038, "symmetry": "Bg", "relative_intensity": null, "raman_active": true, "kinetic_energy": "H 70%, C 23%", "motion": "bends C₄H₁₀N₂ groups"}, {"frequency_cm-1": 1087, "symmetry": "Bu (⊥ b)", "relative_intensity": 6, "raman_active": false, "kinetic_energy": "C 55%, N 29%, H 16%", "motion": "stretches C–N antisymmetrically"}, {"frequency_cm-1": 1092, "symmetry": "Au (∥ b)", "relative_intensity": 2, "raman_active": false, "kinetic_energy": "C 56%, N 28%, H 16%", "motion": "stretches C–N antisymmetrically"}, {"frequency_cm-1": 1110, "symmetry": "Ag", "relative_intensity": null, "raman_active": true, "kinetic_energy": "C 42%, N 41%, H 17%", "motion": "stretches C–N antisymmetrically"}, {"frequency_cm-1": 1111, "symmetry": "Bg", "relative_intensity": null, "raman_active": true, "kinetic_energy": "C 41%, N 39%, H 19%", "motion": "stretches C–N antisymmetrically"}, {"frequency_cm-1": 1139, "symmetry": "Bu (⊥ b)", "relative_intensity": 25, "raman_active": false, "kinetic_energy": "H 73%", "motion": "bends C₄H₁₀N₂ groups"}, {"frequency_cm-1": 1147, "symmetry": "Au (∥ b)", "relative_intensity": 20, "raman_active": false, "kinetic_energy": "H 74%", "motion": "bends C₄H₁₀N₂ groups"}, {"frequency_cm-1": 1164, "symmetry": "Bg", "relative_intensity": null, "raman_active": true, "kinetic_energy": "H 94%", "motion": "bends C₄H₁₀N₂ groups"}, {"frequency_cm-1": 1167, "symmetry": "Ag", "relative_intensity": null, "raman_active": true, "kinetic_energy": "H 97%", "motion": "bends C₄H₁₀N₂ groups"}, {"frequency_cm-1": 1259, "symmetry": "Bg", "relative_intensity": null, "raman_active": true, "kinetic_energy": "H 60%, C 29%", "motion": "bends C₄H₁₀N₂ groups"}, {"frequency_cm-1": 1261, "symmetry": "Ag", "relative_intensity": null, "raman_active": true, "kinetic_energy": "H 59%, C 31%", "motion": "bends C₄H₁₀N₂ groups"}, {"frequency_cm-1": 1270, "symmetry": "Bu (⊥ b)", "relative_intensity": 5, "raman_active": false, "kinetic_energy": "H 81%", "motion": "bends C₄H₁₀N₂ groups"}, {"frequency_cm-1": 1274, "symmetry": "Au (∥ b)", "relative_intensity": 0, "raman_active": false, "kinetic_energy": "H 79%, C 16%", "motion": "bends C₄H₁₀N₂ groups"}, {"frequency_cm-1": 1327, "symmetry": "Bg", "relative_intensity": null, "raman_active": true, "kinetic_energy": "H 76%", "motion": "bends C₄H₁₀N₂ groups"}, {"frequency_cm-1": 1329, "symmetry": "Ag", "relative_intensity": null, "raman_active": true, "kinetic_energy": "H 77%", "motion": "bends C₄H₁₀N₂ groups"}, {"frequency_cm-1": 1344, "symmetry": "Bg", "relative_intensity": null, "raman_active": true, "kinetic_energy": "H 79%, C 19%", "motion": "bends C₄H₁₀N₂ groups"}, {"frequency_cm-1": 1349, "symmetry": "Ag", "relative_intensity": null, "raman_active": true, "kinetic_energy": "H 78%, C 19%", "motion": "bends C₄H₁₀N₂ groups"}, {"frequency_cm-1": 1355, "symmetry": "Bu (⊥ b)", "relative_intensity": 0, "raman_active": false, "kinetic_energy": "H 77%, C 21%", "motion": "bends C₄H₁₀N₂ groups"}, {"frequency_cm-1": 1356, "symmetry": "Bu (⊥ b)", "relative_intensity": 2, "raman_active": false, "kinetic_energy": "H 79%", "motion": "bends C₄H₁₀N₂ groups"}, {"frequency_cm-1": 1362, "symmetry": "Au (∥ b)", "relative_intensity": 3, "raman_active": false, "kinetic_energy": "H 79%", "motion": "bends C₄H₁₀N₂ groups"}, {"frequency_cm-1": 1365, "symmetry": "Au (∥ b)", "relative_intensity": 0, "raman_active": false, "kinetic_energy": "H 77%, C 21%", "motion": "bends C₄H₁₀N₂ groups"}, {"frequency_cm-1": 1385, "symmetry": "Bg", "relative_intensity": null, "raman_active": true, "kinetic_energy": "H 76%, C 22%", "motion": "bends C₄H₁₀N₂ groups"}, {"frequency_cm-1": 1388, "symmetry": "Bu (⊥ b)", "relative_intensity": 1, "raman_active": false, "kinetic_energy": "H 74%, C 24%", "motion": "bends C₄H₁₀N₂ groups"}, {"frequency_cm-1": 1391, "symmetry": "Au (∥ b)", "relative_intensity": 0, "raman_active": false, "kinetic_energy": "H 74%, C 24%", "motion": "bends C₄H₁₀N₂ groups"}, {"frequency_cm-1": 1396, "symmetry": "Ag", "relative_intensity": null, "raman_active": true, "kinetic_energy": "H 78%, C 20%", "motion": "bends C₄H₁₀N₂ groups"}, {"frequency_cm-1": 1447, "symmetry": "Bg", "relative_intensity": null, "raman_active": true, "kinetic_energy": "H 95%", "motion": "bends C₄H₁₀N₂ groups"}, {"frequency_cm-1": 1448, "symmetry": "Bu (⊥ b)", "relative_intensity": 8, "raman_active": false, "kinetic_energy": "H 82%", "motion": "bends C₄H₁₀N₂ groups"}, {"frequency_cm-1": 1452, "symmetry": "Au (∥ b)", "relative_intensity": 4, "raman_active": false, "kinetic_energy": "H 83%", "motion": "bends C₄H₁₀N₂ groups"}, {"frequency_cm-1": 1463, "symmetry": "Ag", "relative_intensity": null, "raman_active": true, "kinetic_energy": "H 94%", "motion": "bends C₄H₁₀N₂ groups"}, {"frequency_cm-1": 1468, "symmetry": "Bu (⊥ b)", "relative_intensity": 5, "raman_active": false, "kinetic_energy": "H 92%", "motion": "bends C₄H₁₀N₂ groups"}, {"frequency_cm-1": 1469, "symmetry": "Bu (⊥ b)", "relative_intensity": 5, "raman_active": false, "kinetic_energy": "H 93%", "motion": "bends C₄H₁₀N₂ groups"}, {"frequency_cm-1": 1475, "symmetry": "Au (∥ b)", "relative_intensity": 0, "raman_active": false, "kinetic_energy": "H 93%", "motion": "bends C₄H₁₀N₂ groups"}, {"frequency_cm-1": 1475, "symmetry": "Ag", "relative_intensity": null, "raman_active": true, "kinetic_energy": "H 85%", "motion": "bends C₄H₁₀N₂ groups"}, {"frequency_cm-1": 1476, "symmetry": "Bg", "relative_intensity": null, "raman_active": true, "kinetic_energy": "H 86%", "motion": "bends C₄H₁₀N₂ groups"}, {"frequency_cm-1": 1483, "symmetry": "Bg", "relative_intensity": null, "raman_active": true, "kinetic_energy": "H 90%", "motion": "bends C₄H₁₀N₂ groups"}, {"frequency_cm-1": 1484, "symmetry": "Au (∥ b)", "relative_intensity": 0, "raman_active": false, "kinetic_energy": "H 93%", "motion": "bends C₄H₁₀N₂ groups"}, {"frequency_cm-1": 1486, "symmetry": "Ag", "relative_intensity": null, "raman_active": true, "kinetic_energy": "H 92%", "motion": "bends C₄H₁₀N₂ groups"}, {"frequency_cm-1": 3030, "symmetry": "Bu (⊥ b)", "relative_intensity": 7, "raman_active": false, "kinetic_energy": "H 95%", "motion": "stretches C–H symmetrically"}, {"frequency_cm-1": 3033, "symmetry": "Bg", "relative_intensity": null, "raman_active": true, "kinetic_energy": "H 95%", "motion": "stretches C–H symmetrically"}, {"frequency_cm-1": 3038, "symmetry": "Au (∥ b)", "relative_intensity": 4, "raman_active": false, "kinetic_energy": "H 95%", "motion": "stretches C–H symmetrically"}, {"frequency_cm-1": 3039, "symmetry": "Ag", "relative_intensity": null, "raman_active": true, "kinetic_energy": "H 95%", "motion": "stretches C–H symmetrically"}, {"frequency_cm-1": 3043, "symmetry": "Ag", "relative_intensity": null, "raman_active": true, "kinetic_energy": "H 95%", "motion": "stretches C–H symmetrically"}, {"frequency_cm-1": 3044, "symmetry": "Bg", "relative_intensity": null, "raman_active": true, "kinetic_energy": "H 95%", "motion": "stretches C–H symmetrically"}, {"frequency_cm-1": 3044, "symmetry": "Au (∥ b)", "relative_intensity": 0, "raman_active": false, "kinetic_energy": "H 95%", "motion": "stretches C–H symmetrically"}, {"frequency_cm-1": 3044, "symmetry": "Bu (⊥ b)", "relative_intensity": 16, "raman_active": false, "kinetic_energy": "H 95%", "motion": "stretches C–H symmetrically"}, {"frequency_cm-1": 3091, "symmetry": "Bg", "relative_intensity": null, "raman_active": true, "kinetic_energy": "H 91%", "motion": "stretches C–H antisymmetrically"}, {"frequency_cm-1": 3092, "symmetry": "Bu (⊥ b)", "relative_intensity": 9, "raman_active": false, "kinetic_energy": "H 91%", "motion": "stretches C–H antisymmetrically"}, {"frequency_cm-1": 3092, "symmetry": "Ag", "relative_intensity": null, "raman_active": true, "kinetic_energy": "H 91%", "motion": "stretches C–H antisymmetrically"}, {"frequency_cm-1": 3092, "symmetry": "Au (∥ b)", "relative_intensity": 0, "raman_active": false, "kinetic_energy": "H 91%", "motion": "stretches C–H antisymmetrically"}, {"frequency_cm-1": 3102, "symmetry": "Bu (⊥ b)", "relative_intensity": 3, "raman_active": false, "kinetic_energy": "H 90%", "motion": "stretches C–H antisymmetrically"}, {"frequency_cm-1": 3102, "symmetry": "Bg", "relative_intensity": null, "raman_active": true, "kinetic_energy": "H 90%", "motion": "stretches C–H antisymmetrically"}, {"frequency_cm-1": 3104, "symmetry": "Ag", "relative_intensity": null, "raman_active": true, "kinetic_energy": "H 90%", "motion": "stretches C–H antisymmetrically"}, {"frequency_cm-1": 3105, "symmetry": "Au (∥ b)", "relative_intensity": 4, "raman_active": false, "kinetic_energy": "H 90%", "motion": "stretches C–H antisymmetrically"}, {"frequency_cm-1": 3339, "symmetry": "Bu (⊥ b)", "relative_intensity": 100, "raman_active": false, "kinetic_energy": "H 93%", "motion": "stretches N–H"}, {"frequency_cm-1": 3342, "symmetry": "Au (∥ b)", "relative_intensity": 26, "raman_active": false, "kinetic_energy": "H 93%", "motion": "stretches N–H"}, {"frequency_cm-1": 3343, "symmetry": "Bg", "relative_intensity": null, "raman_active": true, "kinetic_energy": "H 93%", "motion": "stretches N–H"}, {"frequency_cm-1": 3343, "symmetry": "Ag", "relative_intensity": null, "raman_active": true, "kinetic_energy": "H 93%", "motion": "stretches N–H"}]}, "structure": {"cell": {"a": 9.336, "b": 12.829, "c": 6.363, "beta": 91.49}, "sites": [["N", "8f", 0.1484, 0.1703, 0.4277], ["H", "8f", -0.0072, 0.2768, 0.5236], ["H", "8f", 0.1078, 0.3226, 0.326], ["H", "8f", 0.145, 0.1307, 0.5675], ["H", "8f", 0.168, 0.41, 0.6646], ["H", "8f", 0.1969, 0.2874, 0.7862], ["Fe", "4e", 0, 0.072, 0.25], ["C", "8f", 0.1035, 0.2783, 0.4724], ["C", "8f", 0.2008, 0.3296, 0.6375], ["Cl", "8f", 0.1475, 0.0721, 0.9266]], "relaxed_in": "r²SCAN+rVV10", "starting_structure": "a measured one from the Crystallography Open Database"}, "ground_state": {"method": "r²SCAN+rVV10", "program": "dft", "energy_above_hull_meV_per_atom": 138, "magnetic_order": "ferromagnetic", "kind_of_order_is_decided_in_this_method": false}, "notes_on_the_results": {"notes": ["The Born charges, as means over directions and each element's atoms, are −0.84 for N, 0.08 for H, 2.03 for Fe, 0.28 for C and −1.11 for Cl. A line's dipole needn't follow from the mean Born charges, since their principal values run from −1.27 to −0.57 for N, from −0.16 to 0.56 for H, from 1.64 to 2.51 for Fe, from −0.04 to 0.66 for C and from −1.51 to −0.70 for Cl.", "The remaining notes are on the crystal's structure and ground state.", "The magnetic order is undecided, since an order that lay near or below parallel spins in rougher runs has no final run on this structure."]}, "run_times": {"this_property": ["r²SCAN+rVV10 finite-difference Γ-point phonons with their ground state (38 atoms, 60 k-points, spin-polarised): 59 min on 16 vCPUs (Intel Xeon).", "r²SCAN+rVV10 single point with Berry-phase polarisation, 115 runs (38 atoms, 150 k-points, spin-polarised): 61 s to 4.4 min each on 16 vCPUs, summing to 5.2 h.", "HSE06 single point (38 atoms, 24 k-points, spin-polarised): 2.6 min on 16 vCPUs (Intel Xeon).", "HSE06 DFPT permittivity and Born charges with their ground state (38 atoms, 24 k-points, further k-points of its own for the field's response, spin-polarised): 10 min on 32 vCPUs (Intel Xeon).", "Together these used 105 vCPU-hours."]}}